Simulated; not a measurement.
{"formula": "AlPSe2S2", "space_group": "P222", "property": "piezoelectric response", "method": {"name": "r²SCAN+rVV10, from the Berry phases and stresses of strained cells, the Born charges and the vibrations at Γ, at 0 K, with the response to a field in r²SCAN", "program": "dft", "known_error": "In our tests of r²SCAN on three crystals like wurtzite, d₃₃ was 2 to 20% from the measured one, and a soft crystal's coefficients, or those whose electrons' and atoms' parts largely cancel, can be much further off."}, "notes": ["The coefficients are the independent ones of one domain, in Voigt's notation, with x along a and y in the plane of a and b. e is for a held strain, and d for a free crystal. Both change sign in the inverted crystal.", "The remaining notes are on the crystal's structure and ground state.", "The gap in r²SCAN+rVV10 is typically 20 to 30% too narrow, by our tests."], "caution": "Some of these results are doubtful; see the notes after them.", "values": {"largest_longitudinal_e_C_per_m2": null, "largest_longitudinal_d_pC_per_N": null, "largest_shear_d_pC_per_N": null, "size_of_hydrostatic_d_pC_per_N": null, "largest_longitudinal_g_mV_m_per_N": null, "largest_thickness_coupling_k2_percent": null, "largest_shear_thickness_coupling_k2_percent": null, "largest_clamped_film_e31f_C_per_m2": null, "largest_harvesting_figure_GPa": null, "e_C_per_m2": null, "d_pC_per_N": null}, "structure": {"cell": {"a": 5.672, "b": 5.939, "c": 9.637}, "sites": [["Al", "1a", 0, 0, 0], ["Al", "1f", 0.5, 0, 0.5], ["P", "1b", 0.5, 0, 0], ["P", "1h", 0.5, 0.5, 0.5], ["Se", "4u", 0.275, 0.2716, 0.3749], ["S", "4u", 0.2748, 0.1989, 0.8847]], "relaxed_in": "r²SCAN+rVV10", "starting_structure": "a calculated one, made by putting other elements into a structure from the Materials Project or the Crystallography Open Database and relaxing it with the learned potential PET-OMat"}, "ground_state": {"method": "r²SCAN+rVV10", "program": "dft", "energy_above_hull_meV_per_atom": 35, "magnetic_order": "none"}, "notes_on_the_results": {"notes": ["The numbers that follow are only as calculated, and are too unsure to count as results. With the atoms free, the lowest eigenvalue of the elastic constants, which counts a shear's constant twice, is 0.5 GPa, which is within its error of zero, so the calculation can't tell whether the crystal is mechanically stable.", "Piezoelectric stress coefficients, with x along a and y in the plane of a and b: e₁₄ = −0.02, e₂₅ = −0.05 and e₃₆ = 0.02 C/m². Strain coefficients, for a free crystal, as calculated but too unsure to count: d₁₄ = −8.9, d₂₅ = −6.6 and d₃₆ = 76.4 pC/N.", "Elastic constants, with the atoms free and no field: C₁₁ = 66.7, C₁₂ = −0.4, C₁₃ = 9.2, C₂₂ = 50.8, C₂₃ = 5.2, C₃₃ = 10.9, C₄₄ = 2.5, C₅₅ = 7.9 and C₆₆ = 0.3 GPa.", "The longitudinal e is largest in size along (x, y, z) = (0.58, 0.58, 0.58), at −0.02 C/m². Of that, −0.01 comes from the electrons with the atoms held, and −0.01 from the atoms' shifts.", "A plate's most nearly longitudinal thickness vibration has a coupling k² of under 0.1%, however the plate is cut. A shear thickness vibration's k² is up to 0.5%, with the normal along (x, y, z) = (0.61, 0.79, 0.00). Its motion is along (x, y, z) = (0.00, 0.00, 1.00), with an e of 0.04 C/m² in size and a stiffness at zero field of 4.5 GPa. The static permittivity along that normal is 6.0.", "In a film that its substrate holds in the plane, the transverse coefficient e₃₁,f, which is the charge on its faces for a stretch in the plane, is up to 0.07 C/m² in size, with the film's normal along (x, y, z) = (0.12, 0.96, 0.26). With that normal, e₃₁,f is +0.07 C/m² for a stretch along (x, y, z) = (0.81, 0.05, −0.58), against −0.02 for one across that. Of the +0.07, +0.02 comes from the electrons with the atoms held, and +0.05 from the atoms' shifts. The harvesting figure e₃₁,f²/ε is up to 0.08 GPa, with the normal along (x, y, z) = (0.13, 0.95, 0.29), where the film's relative permittivity is 6.1.", "The strain coefficients d are too unsure to count one by one, since together they would change by more than a quarter with C₁₁, C₂₂, … C₆₆ each 1 GPa stiffer and the vibrations stiffer by their likely error. Most of that change comes from the elastic constants. So stiffened, the largest longitudinal d would be 0.8 pC/N, a plate's largest voltage coefficient g would be 16.5 mV m/N and the largest shear coefficient would be 11.4 pC/N. The crystal isn't polar, so an equal pressure on all sides gives no polarisation.", "No total e here reaches 0.1 C/m², and two programs' values can differ by 0.02 C/m², so e and the figures that follow from it are rough.", "Those oversensitive figures came out as follows: the largest longitudinal d 11.7 pC/N, a plate's largest g 242.3 mV m/N and the largest shear coefficient 76.4 pC/N.", "The remaining notes are on the crystal's structure and ground state.", "The crystal's relaxation moved far from the starting structure."]}, "run_times": {"this_property": ["r²SCAN+rVV10 finite-difference Γ-point phonons with their ground state (12 atoms, 48 k-points): 8 s on one H100 GPU.", "r²SCAN DFPT permittivity and Born charges with their ground state (12 atoms, 48 k-points, further k-points of its own for the field's response): 46 s on 4 vCPUs (Intel Xeon 6975P-C).", "r²SCAN+rVV10 single point with Berry-phase polarisation, 7 runs (12 atoms, 75 k-points): 14 to 30 s each on 4 vCPUs, summing to 2.5 min.", "Together these used 13 vCPU-minutes and 8 s of an H100."]}}